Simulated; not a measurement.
{"formula": "Zr3Ru2", "space_group": "P4/mmm", "property": "electric field gradients and quadrupole couplings", "method": {"name": "r²SCAN", "program": "dft", "known_error": "In our tests on 74 crystals, 83 quadrupole couplings of various elements lay typically 10% from the measured ones, and within 25% four times in five, though small ones can be far off."}, "caution": "Some of these results are doubtful; see the notes after them.", "structure": {"cell": {"a": 3.266, "c": 17.265}, "sites": [["Zr", "1a", 0, 0, 0], ["Zr", "1d", 0.5, 0.5, 0.5], ["Zr", "2g", 0, 0, 0.189], ["Zr", "2g", 0, 0, 0.3771], ["Ru", "2h", 0.5, 0.5, 0.0943], ["Ru", "2h", 0.5, 0.5, 0.2827]], "relaxed_in": "r²SCAN", "starting_structure": "a calculated one from the Alexandria database"}, "values": {"sites": null}, "ground_state": {"method": "r²SCAN", "program": "dft", "energy_above_hull_meV_per_atom": 12, "magnetic_order": "none"}, "notes_on_the_results": {"notes": ["The gradients are for atoms at rest. Vzz is the tensor's principal value of largest size, in 10²¹ V/m², and η its asymmetry. C_Q is the size of eQVzz/h, for ¹⁰¹Ru, which has spin 5/2 and Q = +460 mb (Stone, IAEA, INDC(NDS)-0833, 2021). A site's number counts its element's sites in the structure's order. None is given as a value, since a gradient at Ru didn't settle.", "The gradient at Ru1 didn't settle, since its Vzz of about −0.46 changes by 0.16 on a coarser mesh of k-points.", "The gradient at Ru2 didn't settle, since its Vzz of about −0.47 changes by 0.14 on a coarser mesh of k-points.", "Vzz at other sites: Zr1 −0.38, Zr2 +4.15, Zr3 −0.12, Zr4 +1.43.", "At another element's site that isn't called unsure, a coarser mesh of k-points may change the gradient by up to a quarter, or by 0.04 × 10²¹ V/m² where it is small."]}, "run_times": {"this_property": ["r²SCAN single point with electric field gradients (10 atoms, 2,166 k-points): 15 s on 16 vCPUs (AMD EPYC).", "r²SCAN single point with electric field gradients (10 atoms, 1,024 k-points): 16 s on 4 vCPUs (AMD EPYC).", "Together these used 5.1 vCPU-minutes."]}}